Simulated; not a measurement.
{"formula": "Pr2PuN4", "space_group": "Pbam", "property": "effective masses", "method": {"name": "r²SCAN without spin–orbit coupling or phonons, as the bare bands' conductivity masses, averaged over each edge's carriers at 300 K", "program": "Our DFT code and BoltzTraP2 26.3.1"}, "notes": ["A carrier's mass is the harmonic mean over directions.", "The distance to the next band is the least at one k-point, among the states within 0.1 eV of the edge.", "Real 4f levels, which are left out, can lie within the gap, and then take the place of a band edge.", "The moments are held in their order, which a real crystal may have lost at 300 K. Another order, even of nearly the same energy, can halve or double a heavy mass.", "Values are capped at 50 mₑ. A heavier mass is only rough, and the interpolation's noise can make it far too light.", "In reality an actinide's 5f bands are much changed by spin–orbit coupling and by correlation, which are left out, so the figures for any edge that is made of them are only a rough guide.", "The remaining notes are on the crystal's structure and ground state.", "Pr is calculated as trivalent, with its 4f electrons held in the core, so their moment and levels are left out. Its PAW file is pslibrary's, regenerated with an added f projector that was set by agreement with VASP.", "A partly filled 5f shell has several states in r²SCAN, and a calculation can end in one that is up to 0.1 eV per atom above the lowest, with another gap and another ranking of the magnetic orders.", "r²SCAN puts the filled 5f levels of plutonium too high and the empty ones too low, so the real gap may be much wider than r²SCAN's.", "With spin–orbit coupling a gap in r²SCAN is usually too narrow, so it needn't be nearer the real one than the gap without.", "The ground state's values with spin–orbit coupling are our DFT code's without it, plus the changes that VASP finds in r²SCAN, since our DFT code can't add it with our PAW files that hold 4f electrons in the core.", "r²SCAN can choose the wrong magnetic order, or give one to a crystal that really has none."], "caution": "Some of these results are doubtful; see the notes after them.", "structure": {"cell": {"a": 6.105, "b": 9.852, "c": 3.63}, "sites": [["Pr", "4g", 0.0735, 0.323, 0], ["Pu", "2b", 0, 0, 0.5], ["N", "4g", 0.226, 0.0501, 0], ["N", "4h", 0.129, 0.817, 0.5]], "relaxed_in": "r²SCAN", "starting_structure": "a calculated one from the Alexandria database"}, "values": {"electron_mass_mₑ": 2.4, "electron_masses_by_direction_mₑ": {"along c": 0.9, "along b": 7.5, "along a": "over 50"}, "electron_density_of_states_mass_mₑ": 5.5, "effective_density_of_conduction_states_at_300_K_per_cm3": 3.2e+20, "distance_to_the_next_conduction_band_of_its_spin_eV": 0.0, "hole_mass_mₑ": 10, "hole_masses_by_direction_mₑ": {"along c": 3.6, "along b": "over 50", "along a": "over 50"}, "hole_density_of_states_mass_mₑ": 16, "effective_density_of_valence_states_at_300_K_per_cm3": 1.6e+21, "distance_to_the_next_valence_band_of_its_spin_eV": 0.0}, "ground_state": {"method": "r²SCAN", "program": "our DFT code", "energy_above_hull_meV_per_atom": 0, "magnetic_order_without_4f_moments": "antiferromagnetic"}, "notes_on_the_results": {"notes": ["Electrons: 0.90 mₑ along c, 7.49 along b and 61 along a, with a harmonic mean of 2.38. Their density-of-states mass, with all bands and valleys, is 5.49 mₑ. At the edge's own wavevector, the next band of its spin lies 0.14 eV higher. Among the states within 0.1 eV of the edge, that vertical distance falls to zero.", "Holes: 3.61 mₑ along c, 60 along b and 140 along a, with a harmonic mean of 9.97. Their density-of-states mass, with all bands and valleys, is 16.1 mₑ. At the edge's own wavevector, the next band of its spin lies 0.04 eV lower. Among the states within 0.1 eV of the edge, that vertical distance falls to zero.", "The gap of these bands, 0.71 eV, is well under HSE06's, 1.88, so their edges may be other states than the real ones, or have other shapes.", "The magnetic cell is twice as large as the crystal's primitive cell. That folds the bands, so the next band can be the same one, brought from another wavevector.", "The remaining notes are on the crystal's structure and ground state.", "The ground state's moments on plutonium are the spins alone, without the orbital moments that spin–orbit coupling brings. The real moments on plutonium, and their order, may be quite different, or they may vanish.", "The ground state's band edges weren't searched for again with spin–orbit coupling, so its gap with that may be too wide."], "on_the_method": {"known_error": "We have no test on magnets or on bands as narrow as its holes', whose masses depend strongly on the functional, and whose real carriers often hop as small polarons."}}, "run_times": {"this_property": ["Our DFT code, r²SCAN single point with band energies, 6 runs (28 atoms, 80 k-points, spin-polarised): from 77 s (bands at 2 k-points) to 9.2 min (bands at 320 k-points) on 16 vCPUs (Intel Xeon), summing to 34 min.", "BoltzTraP2, band interpolation and Boltzmann transport (28 atoms, 14 bands, 468 irreducible k-points): 6 s on 4 vCPUs (Intel Xeon).", "Together these used 9.1 vCPU-hours."]}}